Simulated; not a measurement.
{"formula": "C6H6BIO2", "space_group": "P-1", "property": "Bader charges", "method": {"name": "r²SCAN+rVV10, with Bader's analysis of the density", "program": "our DFT code", "known_error": "In our tests on over 100 crystals, our DFT code's and VASP's mean charges of an element differed by 0.01 e in the median, and by about 0.3 e at most, in perchlorates, where our DFT code's match a calculation with all the electrons."}, "notes": ["Sites are numbered by element in the order of the structure's list, and are given only where an element's atoms differ by 0.05 e or more.", "A Bader charge is not an oxidation state: in a salt it's usually smaller, and in an alloy it also counts how the atoms share the space.", "Our own script averages the atoms' charges, and gives any maximum of the density on a bond between two like atoms of a non-metal or metalloid to those atoms.", "The values leave out spin–orbit coupling.", "The remaining notes are on the crystal's structure and ground state.", "In a crystal of molecules, the gap in r²SCAN+rVV10 was typically 35 to 45% narrower than by G₀W₀ in our tests."], "structure": {"cell": {"a": 4.833, "b": 7.102, "c": 10.878, "alpha": 95.18, "beta": 90.07, "gamma": 95.43}, "sites": [["C", "2i", 0.0209, 0.3984, 0.3124], ["C", "2i", 0.0535, 0.7366, 0.1932], ["C", "2i", 0.1337, 0.4163, 0.8493], ["C", "2i", 0.146, 0.5819, 0.79], ["C", "2i", 0.2115, 0.5549, 0.3503], ["C", "2i", 0.2295, 0.7213, 0.292], ["H", "2i", 0.0613, 0.8663, 0.1474], ["H", "2i", 0.2345, 0.0827, 0.4974], ["H", "2i", 0.2663, 0.4057, 0.9283], ["H", "2i", 0.3493, 0.5437, 0.4276], ["H", "2i", 0.3818, 0.8379, 0.3227], ["H", "2i", 0.3951, 0.8476, 0.6027], ["B", "2i", 0.0175, 0.2224, 0.3896], ["O", "2i", 0.2148, 0.8936, 0.5866], ["O", "2i", 0.2614, 0.1849, 0.4417], ["I", "2i", 0.4119, 0.8132, 0.8736]], "relaxed_in": "r²SCAN+rVV10", "starting_structure": "a measured one from the Crystallography Open Database"}, "values": {"mean_charges_e": {"C": -0.17, "H": 0.26, "B": 2.3, "O": -1.45, "I": 0.07}, "charges_of_unlike_sites_e": {"C1": -0.63, "C2": -0.03, "C3": 0.01, "C4": -0.28, "C5": -0.05, "C6": -0.02, "H1": 0.06, "H2": 0.64, "H3": 0.07, "H4": 0.06, "H5": 0.06, "H6": 0.65}, "mean_basin_volumes_Å3": {"C": 12.0, "H": 5.2, "B": 2.1, "O": 17.1, "I": 45.8}}, "ground_state": {"method": "r²SCAN+rVV10", "program": "our DFT code", "energy_above_hull_meV_per_atom": 198, "magnetic_order": "none"}, "notes_on_the_results": {"notes": ["The remaining notes are on the crystal's structure and ground state.", "Its volume ends 7% smaller than in the measured structure from which it began. The calculation leaves out thermal and zero-point expansion."]}, "run_times": {"this_property": ["Our DFT code, r²SCAN+rVV10 single point with Bader charges (32 atoms, 120 k-points): 32 s on 16 vCPUs (Intel Xeon)."]}}